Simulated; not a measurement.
{"formula": "C15H12O2S", "space_group": "P-1", "property": "spin–orbit splittings at the band edges", "method": {"name": "r²SCAN with spin–orbit coupling", "program": "dft", "known_error": "In our tests on 11 semiconductors with no atom heavier than tellurium, r²SCAN's split-off energies were typically 5% under the measured ones (in Carrier and Wei, arXiv:cond-mat/0403409), while its gaps are usually too narrow, and its spin splittings have had only one test against measurement (Sakano et al., arXiv:1205.3005)."}, "notes": ["The bands, and so the gap, were made self-consistent with spin–orbit coupling, with no atom moved.", "The crystal has an inversion, which with time reversal keeps every level twofold, so no band's spins are split.", "Coordinates of k are in the reciprocal axes of the conventional cell.", "The remaining notes are on the crystal's structure and ground state.", "In a crystal of molecules, the gap in r²SCAN+rVV10 was typically 35 to 45% narrower than by G₀W₀ in our tests."], "values": {"r²SCAN_gap_without_the_coupling_eV": 3.02, "r²SCAN_gap_with_the_coupling_eV": 3.01, "valence_top_at": "zone-boundary point k = (0.5, 0, −0.5)", "conduction_bottom_at": "near k = (0.13, −0.46, 0)", "valence_spin_splitting_meV": 0, "valence_spin_splitting_coefficient_α_eV_Å": 0, "conduction_spin_splitting_meV": 0, "conduction_spin_splitting_coefficient_α_eV_Å": 0}, "structure": {"cell": {"a": 7.892, "b": 9.207, "c": 9.581, "alpha": 113.85, "beta": 110.36, "gamma": 93.81}, "sites": [["C", "2i", 0.0024, 0.112, 0.3553], ["C", "2i", 0.0352, 0.7564, 0.5307], ["C", "2i", 0.106, 0.9261, 0.185], ["C", "2i", 0.1122, 0.0448, 0.7182], ["C", "2i", 0.1413, 0.0901, 0.2883], ["C", "2i", 0.1891, 0.7882, 0.4998], ["C", "2i", 0.1935, 0.6665, 0.0618], ["C", "2i", 0.1955, 0.8272, 0.0849], ["C", "2i", 0.2256, 0.3663, 0.2677], ["C", "2i", 0.2662, 0.0794, 0.6895], ["C", "2i", 0.2703, 0.5682, 0.959], ["C", "2i", 0.277, 0.8869, 0.0042], ["C", "2i", 0.3028, 0.9463, 0.5782], ["C", "2i", 0.3493, 0.6278, 0.8772], ["C", "2i", 0.353, 0.7877, 0.9011], ["H", "2i", 0.0543, 0.3657, 0.5329], ["H", "2i", 0.1092, 0.3923, 0.3024], ["H", "2i", 0.1305, 0.6199, 0.1241], ["H", "2i", 0.1765, 0.3009, 0.1319], ["H", "2i", 0.2246, 0.6896, 0.4139], ["H", "2i", 0.2666, 0.4438, 0.9412], ["H", "2i", 0.2737, 1.009, 0.0168], ["H", "2i", 0.333, 0.4773, 0.3192], ["H", "2i", 0.3513, 0.2023, 0.7467], ["H", "2i", 0.4034, 0.5484, 0.7925], ["H", "2i", 0.4097, 0.8339, 0.8348], ["H", "2i", 0.4218, 0.9654, 0.5506], ["O", "2i", 0.0496, 0.1574, 0.8215], ["O", "2i", 0.4122, 0.3336, 0.5398], ["S", "2i", 0.3404, 0.2398, 0.3529]], "relaxed_in": "r²SCAN+rVV10", "starting_structure": "a measured one from the Crystallography Open Database"}, "ground_state": {"method": "r²SCAN+rVV10", "program": "dft", "energy_above_hull_meV_per_atom": 219, "magnetic_order": "none"}, "notes_on_the_results": {"notes": ["Without the coupling, neither edge is a threefold level that lies clear of the other bands, so no split-off energy is given."]}, "run_times": {"this_property": ["r²SCAN single point, 2 runs (60 atoms): 11 s (3×3×3 k-mesh) and 31 s (80 k-points) on 16 vCPUs (Intel Xeon).", "r²SCAN single point with band energies, 4 runs (60 atoms, 3×3×3 k-mesh): from 12 s (bands at 15 k-points) to 33 s (bands at 85 k-points) on 16 vCPUs (Intel Xeon), summing to 84 s.", "r²SCAN+SOC single point with band energies (60 atoms, 3×3×3 k-mesh, with a search for the band edges over many further k-points): 38 s on 16 vCPUs (Intel Xeon).", "Together these used 44 vCPU-minutes."]}}